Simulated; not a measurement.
{"formula": "La4RhZn", "space_group": "F-43m", "property": "electric field gradients and quadrupole couplings", "method": {"name": "r²SCAN", "program": "dft", "known_error": "In our tests on 74 crystals, 83 quadrupole couplings of various elements lay typically 10% from the measured ones, and within 25% four times in five, though small ones can be far off."}, "notes": ["The gradients are for atoms at rest. Vzz is the tensor's principal value of largest size. A coupling is the size of eQVzz/h, for the isotope's tabulated quadrupole moment Q (Stone, IAEA, INDC(NDS)-0833, 2021). A site's number counts its element's sites in the structure's order."], "caution": "Some of these results are doubtful; see the notes after them.", "values": {"sites": {"La1": {"Vzz_1e21_V_per_m2": -12.6, "asymmetry": 0.0, "Vzz_axis": "along ⟨111⟩", "isotope": "139La", "quadrupole_coupling_size_MHz": 62.7, "highest_NQR_line_MHz": 13.4}, "La2": {"Vzz_1e21_V_per_m2": -3.6, "asymmetry": 0.29, "Vzz_axis": "along ⟨110⟩ (towards a neighbouring Zn)", "isotope": "139La", "quadrupole_coupling_size_MHz": 17.9, "highest_NQR_line_MHz": 3.8}, "La3": {"Vzz_1e21_V_per_m2": 6.16, "asymmetry": 0.01, "Vzz_axis": "along ⟨110⟩", "isotope": "139La", "quadrupole_coupling_size_MHz": 30.7, "highest_NQR_line_MHz": 6.57}, "Rh": {"Vzz_1e21_V_per_m2": 10.4, "asymmetry": 0.0}, "Zn": {"Vzz_1e21_V_per_m2": 0.4, "asymmetry": 0.0, "isotope": "67Zn", "quadrupole_coupling_size_MHz": 1.17, "highest_NQR_line_MHz": 0.352}}}, "structure": {"cell": {"a": 14.08}, "sites": [["La", "16e", 0.1003, 0.1003, 0.1003], ["La", "24f", 0.3116, 0, 0], ["La", "24g", 0.5563, 0.25, 0.25], ["Rh", "16e", 0.8911, 0.8911, 0.8911], ["Zn", "16e", 0.3252, 0.3252, 0.3252]], "relaxed_in": "r²SCAN", "starting_structure": "a calculated one from the Alexandria database"}, "ground_state": {"method": "r²SCAN", "program": "dft", "energy_above_hull_meV_per_atom": 19, "magnetic_order": "none"}, "notes_on_the_results": {"notes": ["At Rh and Zn, a coarser mesh of k-points may change the gradient by up to a quarter, or by 0.04 × 10²¹ V/m² where it is small."]}, "run_times": {"this_property": ["r²SCAN single point with electric field gradients (24 atoms, 7×7×7 k-mesh): 17 s on 16 vCPUs (AMD EPYC).", "r²SCAN single point with electric field gradients (24 atoms, 5×5×5 k-mesh): 79 s on 4 vCPUs (Intel Xeon).", "Together these used 9.8 vCPU-minutes."]}}